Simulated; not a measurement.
{"property": "hyperfine couplings of a paramagnetic defect, as ESR and ENDOR would see them", "host": "hafnon, HfSiO₄", "formula": "HfSiO4", "defect": "Bi on a site of Hf", "symbol": "Bi_Hf", "charge": 0, "spin_S": "1/2", "method": "Every coupling is calculated by DFT, and not measured, in the plane-wave PAW program VASP 6.6.1 (a patched build), with the tensors as in Szász, Hornos, Marsman and Gali (Phys. Rev. B 88, 075202). Each is under its method's name: the screened hybrid HSE06; DD-PBE0, an unscreened hybrid with a share of 1/ε∞ = 0.269 of exact exchange (with ε∞ from r²SCAN in our DFT code); the meta-GGA r²SCAN; or the GGA PBEsol. With less exact exchange a trapped carrier tends to spread further. The cell has 180 sites, on r²SCAN's lattice from our DFT code, with the Γ point alone, a cutoff of 400 eV and the PAW files Bi_d, Hf_sv, O and Si_GW. The starting structure and the spin came from an earlier search over sites, shapes and spins, in r²SCAN and HSE06 in our DFT code. HSE06 relaxed it at that spin, aiming at forces under 0.05 eV/Å. Each method was then made self-consistent at that one structure and spin, from HSE06's orbitals. The contact term includes VASP's perturbative term for the core's polarisation at O, which VASP finds with a GGA's potential in every method. It leaves out the frozen core's polarisation at Bi, Hf and Si. No quadrupole coupling is given for Bi and Hf, as the field gradient there depends too much on the PAW file or on spin–orbit coupling. The calculation is scalar-relativistic, with no spin–orbit coupling, and so has no g shift and no orbital term. It has no vibrations either. Nuclear spins, moments and abundances are from EasySpin's table, after Stone (IAEA INDC(NDS)-0658 and 0650).", "lab_check": "For nuclei other than transition-metal guests' own, the method passed its check against 73 measured couplings of 45 centres: HSE06's median error in a coupling's size was 7%, with 65 within 30%. DD-PBE0's was 7%, r²SCAN's 10% and PBEsol's 19%. HSE06's median error in 16 measured quadrupole couplings' sizes was 8%, and 58 of 71 centres had the point group of their source's model. Signs weren't checked, and many of the measured values were read from abstracts or from others' tables. Another 8 measured centres have no finished calculation.", "known_error": "In tests in HSE06 on a few centres, the largest coupling of the atom with the most spin changed by up to 7% in a cell twice as large (5 centres, in SiC, AlN, Si₃N₄ and HfO₂), by up to 3% with a higher cutoff and finer grids (9 centres), and by under 1% when relaxed further (10). In the first two of those tests, weaker couplings changed by up to 11% and 6%. All of those were at the Γ point. For five more centres in smaller cells of InGaZnO₄, In₂O₃ and ZnO, three of them at a mean-value point, the higher cutoff and finer grids changed none by over 4%. In narrower gaps the spin reaches further, and the errors are larger: for Se⁺ in Si, in PBEsol, 512 sites on a mesh changed the nearest Si's coupling by about 20%, and a weaker one by over a factor of two. Each PAW file was tested on a few small radicals or free ions, against all-electron X2C in PySCF in the same functional, with the coupling's operator by our own code. Each isotope below has VASP's error in a for the worst test with s-like spin, and for the worst with pure p or d spin, whose a comes from polarisation alone, where there was such a test. Those errors are percentages of the all-electron HSE06 value, and a positive one lies on the side away from zero. With p or d spin, much of r²SCAN's and PBEsol's difference from HSE06 in a is this error in the core's treatment, so b and the atoms' spins compare the functionals more fairly. The field gradients weren't tested in that way. Quadrupole couplings of B, Zn, Ga, Ge and In may be somewhat off. Searching 47 defects again, with three times the random moves, found a state that was over 0.1 eV lower at 5 of their 154 stable charges (3%), all in oxides.", "definitions": "Couplings are for H = S·A·I, with the state's whole spin S, and include the sign of the isotope's magnetic moment. The isotropic part a is the contact term. The axial part b is half of the dipolar principal value of largest size, so an axial tensor has a + 2b along its axis and a − b across it. At g = 2, 28.0 MHz splits a line by 1 mT. Vzz is the electric field gradient's principal value of largest size, and η is |Vxx − Vyy|/|Vzz|. In the methods other than HSE06, b and Vzz are from the principal values whose axes lie nearest to HSE06's. An atom's spin is the net spin, in electrons, of all the space that is nearer to it than to any other atom, so a vacancy's is shared among its neighbours. The parts by angular momentum are those within its PAW sphere, which misses much of a diffuse orbital and can take in some of a neighbour's. Places are in Å from the defect's middle. They and the axes are in the Cartesian frame of the primitive cell below. A small v is a vacancy.", "structure_in_HSE06": {"in_words": "One Bi lies on an 8-fold site of Hf, with 8 O at 2.21 to 2.35 Å.", "atoms_as_element_x_y_z_spin": ["Bi 0.00 0.00 0.00 0.27", "O 0.00 -2.18 -0.37 0.10", "O -2.18 0.00 0.37 0.10", "O 0.00 2.18 -0.37 0.10", "O 2.18 0.00 0.37 0.10", "O -1.25 0.00 -1.99 0.06", "O 0.00 -1.25 1.99 0.06", "O 0.00 1.25 1.99 0.06", "O 1.25 0.00 -1.99 0.06"]}, "spin_on_all_atoms_by_element": {"HSE06": {"Bi": 0.27, "Hf": -0.01, "O": 0.72, "Si": 0.02}, "DD-PBE0": {"Bi": 0.27, "Hf": -0.01, "O": 0.72, "Si": 0.02}, "r²SCAN": {"Bi": 0.25, "Hf": -0.01, "O": 0.73, "Si": 0.02}, "PBEsol": {"Bi": 0.23, "Hf": 0.0, "O": 0.74, "Si": 0.03}}, "isotopes": {"²⁰⁹Bi": {"I": "9/2", "γ/2π_MHz/T": 6.962, "Q_barn": -0.516, "natural_abundance_percent": 100.0, "tests_on_radicals": {"with s-like spin": {"all_electron_a_in_HSE06_MHz": 4787, "VASP's_error_percent": {"HSE06": 11, "r²SCAN": 16, "PBEsol": 15}}, "with pure p spin": {"all_electron_a_in_HSE06_MHz": -1416, "VASP's_error_percent": {"HSE06": 11, "r²SCAN": 11, "PBEsol": 9}}, "VASP's_error_in_b_in_HSE06_percent": 3}}, "¹⁷O": {"I": "5/2", "γ/2π_MHz/T": -5.774, "Q_barn": -0.0256, "natural_abundance_percent": 0.038, "tests_on_radicals": {"with s-like spin": {"all_electron_a_in_HSE06_MHz": -275, "VASP's_error_percent": {"HSE06": 3, "r²SCAN": 15, "PBEsol": 6}}, "with pure p spin": {"all_electron_a_in_HSE06_MHz": -58.8, "VASP's_error_percent": {"HSE06": 5, "r²SCAN": 69, "PBEsol": 19}}, "VASP's_error_in_b_in_HSE06_percent": 2}}, "²⁹Si": {"I": "1/2", "γ/2π_MHz/T": -8.465, "natural_abundance_percent": 4.6832, "tests_on_radicals": {"with s-like spin": {"all_electron_a_in_HSE06_MHz": -416, "VASP's_error_percent": {"HSE06": 1, "r²SCAN": -5, "PBEsol": 2}}, "with pure p spin": {"all_electron_a_in_HSE06_MHz": -145, "VASP's_error_percent": {"HSE06": 3, "r²SCAN": -15, "PBEsol": 8}}, "VASP's_error_in_b_in_HSE06_percent": -1}}, "¹⁷⁷Hf": {"I": "7/2", "γ/2π_MHz/T": 1.728, "Q_barn": 3.37, "natural_abundance_percent": 18.6, "tests_on_radicals": {"with pure d spin": "none", "with s-like spin": {"all_electron_a_in_HSE06_MHz": 511, "VASP's_error_percent": {"HSE06": 10, "r²SCAN": 10, "PBEsol": 12}}, "VASP's_error_in_b_in_HSE06_percent": -7}}}, "about_the_shells": "No symmetry was imposed on the runs. The approximate point group has those of the crystal's operations that keep the nearby atoms within 0.07 Å (0.2 Å in a flexible network, if its bonds match), and the main spins and their couplings within 15%, in HSE06 or on a mesh if one was run. Spins and tensors are averaged over it, since the supercell and its k-point often have less symmetry than the defect. Where they split like nuclei by more than that, the group found is too low. A shell is the nuclei of one element that lie about as far from the defect's middle and whose principal values match within about 5% of the largest, by symmetry or by chance. Its values are their mean, and its place, neighbours and axis are those of one of them. Only the defect's own atoms, those with the most spin and the most strongly coupled are given, and none that lies nearly as close to the defect's image in the next cell. The values are for one frozen structure, whose spin can be gathered on fewer atoms than ESR finds. A real centre that hops or tunnels between like distortions shows their average, and one on another of the host's sites may differ.", "approximate_point_group": "D2d", "shells": [{"nucleus": "²⁰⁹Bi", "count": 1, "role": "the defect's own and the one with the most spin in HSE06", "place_Å": "0.00 0.00 0.00", "neighbours": "8 O at 2.21 to 2.35 Å", "spin_on_each_atom": {"HSE06": 0.268, "DD-PBE0": 0.271, "r²SCAN": 0.25, "PBEsol": 0.231}, "spin_in_its_sphere_in_HSE06": {"s": 0.319, "p": -0.021, "d": -0.001}, "isotropic_a_MHz": {"HSE06": 35534, "DD-PBE0": 36035, "r²SCAN": 34528, "PBEsol": 29952}, "axial_b_MHz": {"HSE06": 7.98, "DD-PBE0": 8.37, "r²SCAN": 6.54, "PBEsol": 3.69}, "principal_values_in_HSE06_MHz": [35550, 35526, 35526]}, {"nucleus": "¹⁷O", "count": 4, "place_Å": "2.18 0.00 0.37", "from_the_nearest_atom_with_the_most_spin_Å": 2.21, "neighbours": "1 Si at 1.63 Å, 1 Hf at 2.20 Å and 1 Bi at 2.21 Å", "spin_on_each_atom": {"HSE06": 0.098, "DD-PBE0": 0.099, "r²SCAN": 0.097, "PBEsol": 0.095}, "spin_in_its_sphere_in_HSE06": {"s": 0.008, "p": 0.085}, "isotropic_a_MHz": {"HSE06": -64.3, "DD-PBE0": -65.8, "r²SCAN": -63.7, "PBEsol": -50.3}, "core's_part_of_a_in_HSE06_MHz": 13.2, "axial_b_MHz": {"HSE06": -16.7, "DD-PBE0": -16.8, "r²SCAN": -16.4, "PBEsol": -15.2}, "principal_values_in_HSE06_MHz": [-97.7, -47.7, -47.6], "axis_of_b_in_HSE06": "1.00 0.00 -0.08", "quadrupole_coupling_eQVzz/h_MHz": {"HSE06": 4.05, "DD-PBE0": 4.05, "r²SCAN": 3.81, "PBEsol": 3.77}, "η_in_HSE06": 0.8}, {"nucleus": "¹⁷O", "count": 4, "place_Å": "0.00 1.25 1.99", "from_the_nearest_atom_with_the_most_spin_Å": 2.35, "neighbours": "1 Si at 1.63 Å, 1 Hf at 2.12 Å and 1 Bi at 2.35 Å", "spin_on_each_atom": {"HSE06": 0.061, "DD-PBE0": 0.061, "r²SCAN": 0.061, "PBEsol": 0.061}, "spin_in_its_sphere_in_HSE06": {"s": 0.002, "p": 0.052}, "isotropic_a_MHz": {"HSE06": -13.9, "DD-PBE0": -14.3, "r²SCAN": -15.4, "PBEsol": -8.58}, "core's_part_of_a_in_HSE06_MHz": 8.59, "axial_b_MHz": {"HSE06": -10.6, "DD-PBE0": -10.7, "r²SCAN": -10.5, "PBEsol": -9.87}, "principal_values_in_HSE06_MHz": [-35.2, -3.3, -3.27], "axis_of_b_in_HSE06": "0.00 0.48 0.88", "quadrupole_coupling_eQVzz/h_MHz": {"HSE06": 3.26, "DD-PBE0": 3.25, "r²SCAN": 2.99, "PBEsol": 3.0}, "η_in_HSE06": 0.73}, {"nucleus": "¹⁷O", "count": 4, "place_Å": "4.55 0.00 0.42", "from_the_nearest_atom_with_the_most_spin_Å": 4.57, "neighbours": "1 Si at 1.62 Å and 2 Hf at 2.09 to 2.29 Å", "spin_on_each_atom": {"HSE06": 0.015, "DD-PBE0": 0.014, "r²SCAN": 0.018, "PBEsol": 0.019}, "spin_in_its_sphere_in_HSE06": {"s": 0.001, "p": 0.013}, "isotropic_a_MHz": {"HSE06": -5.85, "DD-PBE0": -5.86, "r²SCAN": -6.75, "PBEsol": -5.42}, "core's_part_of_a_in_HSE06_MHz": 2.13, "axial_b_MHz": {"HSE06": -2.7, "DD-PBE0": -2.63, "r²SCAN": -3.1, "PBEsol": -3.23}, "principal_values_in_HSE06_MHz": [-11.3, -3.16, -3.13], "axis_of_b_in_HSE06": "0.96 0.00 0.29", "quadrupole_coupling_eQVzz/h_MHz": {"HSE06": -2.86, "DD-PBE0": -2.87, "r²SCAN": -2.66, "PBEsol": -2.55}, "η_in_HSE06": 0.92}, {"nucleus": "²⁹Si", "count": 4, "place_Å": "3.34 0.00 1.50", "from_the_nearest_atom_with_the_most_spin_Å": 3.67, "neighbours": "4 O at 1.62 to 1.63 Å", "spin_on_each_atom": {"HSE06": 0.003, "DD-PBE0": 0.003, "r²SCAN": 0.003, "PBEsol": 0.004}, "spin_in_its_sphere_in_HSE06": {"s": 0.001, "p": 0.002, "d": 0.002}, "isotropic_a_MHz": {"HSE06": -6.26, "DD-PBE0": -6.33, "r²SCAN": -6.53, "PBEsol": -7.27}, "axial_b_MHz": {"HSE06": -1.41, "DD-PBE0": -1.43, "r²SCAN": -1.36, "PBEsol": -1.32}, "principal_values_in_HSE06_MHz": [-9.09, -4.87, -4.84], "axis_of_b_in_HSE06": "0.62 0.00 0.79"}, {"nucleus": "²⁹Si", "count": 2, "place_Å": "0.00 0.00 -3.03", "from_the_nearest_atom_with_the_most_spin_Å": 3.03, "neighbours": "4 O at 1.62 to 1.63 Å", "spin_on_each_atom": {"HSE06": 0.004, "DD-PBE0": 0.004, "r²SCAN": 0.004, "PBEsol": 0.006}, "spin_in_its_sphere_in_HSE06": {"s": -0.001, "p": -0.001, "d": 0.004}, "isotropic_a_MHz": {"HSE06": 5.26, "DD-PBE0": 5.35, "r²SCAN": 5.07, "PBEsol": 3.35}, "axial_b_MHz": {"HSE06": -0.54, "DD-PBE0": -0.55, "r²SCAN": -0.53, "PBEsol": -0.49}, "principal_values_in_HSE06_MHz": [5.89, 5.72, 4.18], "axis_of_b_in_HSE06": "0.00 0.00 1.00"}, {"nucleus": "¹⁷⁷Hf", "count": 4, "place_Å": "3.32 0.00 -1.51", "from_the_nearest_atom_with_the_most_spin_Å": 3.65, "neighbours": "8 O at 2.10 to 2.29 Å", "spin_on_each_atom": {"HSE06": -0.003, "DD-PBE0": -0.003, "r²SCAN": -0.002, "PBEsol": -0.001}, "spin_in_its_sphere_in_HSE06": {"d": -0.003}, "isotropic_a_MHz": {"HSE06": -4.36, "DD-PBE0": -4.38, "r²SCAN": -4.38, "PBEsol": -3.58}, "axial_b_MHz": {"HSE06": -0.16, "DD-PBE0": -0.16, "r²SCAN": -0.15, "PBEsol": -0.13}, "principal_values_in_HSE06_MHz": [-4.68, -4.21, -4.2], "axis_of_b_in_HSE06": "0.38 0.00 0.93"}, {"nucleus": "¹⁷⁷Hf", "count": 4, "place_Å": "-6.60 0.01 0.00", "from_the_nearest_atom_with_the_most_spin_Å": 6.6, "neighbours": "8 O at 2.09 to 2.26 Å", "spin_on_each_atom": {"HSE06": 0.001, "DD-PBE0": 0.001, "r²SCAN": 0.001, "PBEsol": 0.001}, "spin_in_its_sphere_in_HSE06": {"d": 0.001}, "isotropic_a_MHz": {"HSE06": 3.5, "DD-PBE0": 3.39, "r²SCAN": 4.31, "PBEsol": 5.15}, "axial_b_MHz": {"HSE06": 0.33, "DD-PBE0": 0.32, "r²SCAN": 0.38, "PBEsol": 0.46}, "principal_values_in_HSE06_MHz": [4.15, 3.18, 3.16], "axis_of_b_in_HSE06": "0.98 0.00 0.20"}], "agreement_between_methods": {"about": "Each is against HSE06. The overlap is 1 − Σ|s − s′|/Σ(|s| + |s′|) over all atoms, and is 1 where their spins are the same. The counts and the mean are over the shells above that have a principal value of 5 MHz or more in HSE06, and the mean is of the changes' sizes, in the principal value whose axis lies nearest to that of HSE06's largest. DD-PBE0 has nearly HSE06's share of exact exchange in this host, so their agreement is little test.", "DD-PBE0": {"overlap_of_the_atoms'_spins": 1.0, "shells_with_the_same_sign_of_a": "6 of 6", "same_strongest_shell": true, "mean_change_in_the_largest_principal_value_percent": 1}, "r²SCAN": {"overlap_of_the_atoms'_spins": 0.98, "shells_with_the_same_sign_of_a": "6 of 6", "same_strongest_shell": true, "mean_change_in_the_largest_principal_value_percent": 4}, "PBEsol": {"overlap_of_the_atoms'_spins": 0.95, "shells_with_the_same_sign_of_a": "6 of 6", "same_strongest_shell": true, "mean_change_in_the_largest_principal_value_percent": 16}}, "host_crystal": {"space_group": "I4_1/amd", "primitive_cell_Å": ["3.2906 3.2906 2.9854", "-3.2906 -3.2906 2.9854", "3.2906 -3.2906 -2.9854"], "supercell_matrix": [[3, 1, 1], [-1, 0, 2], [-2, -3, -2]], "nearest_image_Å": 13.7}, "run_times": ["a rough start in PBEsol or PBEsol+U, an HSE06 relaxation, and the couplings in HSE06 and then in the three other methods, in VASP (180 atoms): 11,993 s on 16 vCPUs (Intel Xeon)."]}